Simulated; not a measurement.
{"formula": "HfPdSn", "space_group": "F-43m", "property": "surface energy and band edges", "of": {"face": "(1 0 0)", "terminations": ["HfSn, with Pd at 1.58 Å beneath it as cut", "Pd, with HfSn at 1.58 Å beneath it as cut"]}, "method": {"name": "r²SCAN on a slab, with HSE06 for the band edges that are marked so", "program": "dft", "known_error": "In our tests on ten faces, ionisation energies were on average 0.4 eV off in HSE06 and 0.8 in r²SCAN, and up to 1.1 and 1.7 too low (MgO), and seven faces' affinities 0.3 and 0.4 eV off on average, and up to 0.9 and 1.2; the surface energy is untested."}, "notes": ["The band edges given are the crystal's own.", "The surface stress is rough: in our test on one face of a metal, it went from 0.8 to 1.9 N/m with the mesh and the thickness.", "The cut breaks 10.0 Hf–Pd (2.74 Å), 10.0 Hf–Sn (3.16 Å) and 10.0 Pd–Sn (2.74 Å) bonds per nm², for the two new faces together.", "The slab's two sides differ, so its energy and stress are their means, and any pair of numbers is in the order of the terminations.", "The slab is bare and stoichiometric. A learned potential (PET-OMat) chose its cut and starting positions, from which r²SCAN relaxed it, with its middle held. A reconstruction may have been missed.", "The values leave out spin–orbit coupling.", "The remaining notes are on the crystal's structure and ground state.", "In an intermetallic compound, boride, carbide or silicide of a transition metal, the gap in r²SCAN can be too wide as well as too narrow."], "caution": "Some of these results are doubtful; see the notes after them.", "values": {"mean_surface_energy_J_per_m2": 1.83, "ionisation_energy_eV": [4.3, 4.25], "electron_affinity_eV": [3.82, 3.77], "ionisation_energy_hse06_eV": [4.4, 4.23], "electron_affinity_hse06_eV": [3.82, 3.66], "work_function_eV": [3.86, 3.81], "mean_tensile_surface_stress_averaged_over_directions_N_per_m": 2.1, "outer_atoms_move_out_from_slab_middle_A": [{"Hf": -0.08, "Sn": 0.13}, {"Pd": -0.14}]}, "structure": {"cell": {"a": 6.323}, "sites": [["Hf", "4a", 0, 0, 0], ["Pd", "4c", 0.25, 0.25, 0.25], ["Sn", "4b", 0.5, 0.5, 0.5]], "relaxed_in": "r²SCAN", "starting_structure": "a measured one from the Crystallography Open Database", "slab": {"atoms": 21, "thickness_A": 22.1, "surface_cell": {"a": 4.47, "b": 4.47, "gamma": 90.0}}}, "ground_state": {"method": "r²SCAN", "program": "dft", "energy_above_hull_meV_per_atom": 0, "magnetic_order": "none"}, "notes_on_the_results": {"notes": ["The slab has no gap, because its faces have states of their own or charge passes between them. Moments or a larger reconstruction could open a gap and lower the energy.", "HSE06 was run on a mesh that is coarse for a slab with no gap, so its band edges are less sure.", "Another cut of this face gives 1.77 J/m²."]}, "run_times": {"this_property": ["The learned potential PET-OMat, first guess at the structure, which DFT may not use (3 atoms): 12 s on 4 vCPUs (AMD EPYC).", "The learned potential PET-OMat, screening and relaxations of candidate slabs, 3 runs (at most 128 atoms): from 19 s (1 face) to 84 s (7 faces) on 16 vCPUs (AMD EPYC), summing to 2.2 min.", "r²SCAN single point, 14 runs: from 9 s (3 atoms, 490 k-points) to 72 s (3 atoms, 3,393 k-points) on 4 vCPUs (AMD EPYC), summing to 7.2 min.", "r²SCAN single point, 8 runs (cell with vacuum): from 23 s (30 atoms, 25 k-points) to 1.7 min (30 atoms, 117 k-points) on 16 vCPUs, summing to 6.9 min.", "r²SCAN relaxation in a fixed cell (12 atoms, 25 k-points, cell with vacuum, 5 steps): 20 s on 4 vCPUs (AMD EPYC).", "r²SCAN relaxation in a fixed cell, 9 runs (cell with vacuum): from 12 s (18 atoms, 25 k-points, 5 steps) to 91 s (30 atoms, 54 k-points, 5 steps) on 16 vCPUs (AMD EPYC), summing to 6.0 min.", "r²SCAN single point with band energies, 3 runs (cell with vacuum): from 24 s (18 atoms, 49 k-points, bands at 16 k-points) to 2.1 min (30 atoms, 117 k-points, bands at 26 k-points) on 16 vCPUs (AMD EPYC), summing to 3.5 min.", "r²SCAN single point with band energies, 2 runs (3 atoms, bands at 1 k-point): 5 s (6×6×6 k-mesh) and 5 s (7×7×7 k-mesh) on 4 vCPUs (AMD EPYC).", "HSE06 single point (3 atoms, 6×6×6 k-mesh): 8 s on 16 vCPUs (AMD EPYC).", "HSE06 single point, 4 runs (cell with vacuum): from 73 s (12 atoms, 16 k-points) to 19 min (30 atoms, 9 k-points) on 16 vCPUs, summing to 44 min.", "Together these used 17 vCPU-hours.", "These runs were for 4 cuts of its faces together."]}}